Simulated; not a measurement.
{"formula": "C28H36N2", "space_group": "P-1", "property": "relaxed structure and formation energy", "method": {"name": "r²SCAN+rVV10", "program": "dft", "known_error": "On molecular and organic crystals with hydrogen in our tests, none with a Hubbard U, it put 14 formation energies 0.1 eV per atom below their measured enthalpies, and made volumes 5% too small, on average. Its competing phases and elements may have used any of our builds. Put on one zero, their energies agreed within 0.13 meV per atom in nine of ten, but about one magnetic run in fifty ended in another state."}, "notes": ["The hull is built from a list of measured and predicted phases of these elements, in the same method. Most of those were relaxed by a learned potential and then loosely by DFT, which in a few left the potential's cell as it was.", "The formation energy leaves out zero-point energy, which matters with so much hydrogen.", "The cohesive energy is relative to free atoms, and not to free molecules.", "An organic compound can lie far above the hull and still keep, since its bonds change only over high barriers.", "The groups are judged by their atoms' distances, and leave out bonds to metals.", "A label such as C1 counts that element's sites, in the structure's order.", "The formation energy is relative to graphite, H₂ molecules and N₂ molecules.", "Our list of phases has no other structure of this formula, so none was compared.", "In a crystal of molecules, the gap in r²SCAN+rVV10 was typically 35 to 45% narrower than by G₀W₀ in our tests."], "values": {"formation_energy_eV_per_atom": -0.073, "energy_above_hull_meV_per_atom": 117, "cohesive_energy_eV_per_atom": 4.76, "band_gap_eV": 4.44, "gap_is_direct": false, "least_direct_gap_eV": 4.47, "density_g_per_cm3": 1.17, "volume_Å3_per_atom": 8.64, "magnetic_order": "none", "covalent_groups_of_non_metals_per_formula_unit": {"C28H36N2": 1}, "dimensions_of_bonding": 0, "is_polar": false, "nearest_neighbours_Å": {"C–H": 1.08, "C–N": 1.16, "C–C": 1.39}, "neighbours": {"C1 and C7": "3 C at 1.39 to 1.53 Å", "C2, C6, C9 and C11": "1 H at 1.08 to 1.09 Å and 2 C at 1.39 to 1.40 Å (C–C–C 121 to 122°)", "C3 and C8": "2 H at 1.09 Å (107° apart) and 2 C at 1.45 to 1.53 Å (C–C–C 112 to 114°)", "C4": "1 H at 1.10 Å and 3 C (1 at 1.51, 1 at 1.53 and 1 at 1.55 Å)", "C5, C12 and C14": "3 H at 1.09 Å and 1 C at 1.53 to 1.54 Å", "C10": "4 C (3 at 1.53 and 1 at 1.54 Å)", "C13": "1 N at 1.16 Å and 1 C at 1.45 Å (N–C–C 178°)", "H1, H2, H3, H4, H5, H6, H7, H8, H9, H10, H11, H12, H13, H14, H15, H16, H17 and H18": "1 C at 1.08 to 1.10 Å", "N": "1 C at 1.16 Å"}, "lowest_mixture_of_other_formulas": [{"formula": "CH4", "space_group": "I-43m", "share_of_atoms": 0.568, "formation_energy_eV_per_atom": -0.258, "structure_is_from": "the Materials Project"}, {"formula": "C", "share_of_atoms": 0.311}, {"formula": "NH3", "space_group": "P2_13", "share_of_atoms": 0.121, "formation_energy_eV_per_atom": -0.365, "structure_is_from": "the Materials Project"}], "energy_above_that_mixture_meV_per_atom": 117}, "structure": {"cell": {"a": 6.007, "b": 9.71, "c": 10.498, "alpha": 74.07, "beta": 78.51, "gamma": 78.48}, "sites": [["C", "2i", 0.0084, 0.1348, 0.326], ["C", "2i", 0.0484, 0.8149, 0.9057], ["C", "2i", 0.0543, 0.8221, 0.4413], ["C", "2i", 0.0693, 0.9242, 0.5263], ["C", "2i", 0.0537, 0.3335, 0.8131], ["C", "2i", 0.1226, 0.8655, 0.7693], ["C", "2i", 0.1586, 0.2401, 0.0475], ["C", "2i", 0.165, 0.6655, 0.4943], ["C", "2i", 0.2159, 0.189, 0.28], ["C", "2i", 0.248, 0.289, 0.8981], ["C", "2i", 0.2885, 0.241, 0.144], ["C", "2i", 0.3762, 0.4188, 0.8679], ["C", "2i", 0.4014, 0.6571, 0.511], ["C", "2i", 0.413, 0.1606, 0.8558], ["H", "2i", -0.0383, 0.244, 0.8226], ["H", "2i", 0.07, 0.576, 0.1599], ["H", "2i", 0.0702, 0.6169, 0.5913], ["H", "2i", 0.1249, 0.1808, 0.563], ["H", "2i", 0.1557, 0.8186, 0.976], ["H", "2i", 0.1357, 0.8634, 0.3388], ["H", "2i", 0.128, 0.367, 0.7077], ["H", "2i", 0.1636, 0.5983, 0.4264], ["H", "2i", 0.2497, 0.9392, 0.5135], ["H", "2i", 0.2627, 0.5119, 0.8971], ["H", "2i", 0.2853, 0.9067, 0.7367], ["H", "2i", 0.3207, 0.1944, 0.3511], ["H", "2i", 0.326, 0.0661, 0.8779], ["H", "2i", 0.4379, 0.4512, 0.7604], ["H", "2i", 0.4497, 0.2835, 0.1137], ["H", "2i", 0.4384, 0.8711, 0.0912], ["H", "2i", 0.5259, 0.3942, 0.9191], ["H", "2i", 0.4739, 0.1893, 0.748], ["N", "2i", 0.4102, 0.3459, 0.4777]], "relaxed_in": "r²SCAN+rVV10", "before_relaxation": {"source": "a measured one from the Crystallography Open Database", "space_group": "P-1", "cell": {"a": 6.289, "b": 9.71, "c": 10.801, "alpha": 73.72, "beta": 77.52, "gamma": 79.84}, "sites": [["C", "2i", 0.015, 0.1299, 0.3263], ["C", "2i", 0.0366, 0.8201, 0.8983], ["C", "2i", 0.0585, 0.8172, 0.4515], ["C", "2i", 0.0643, 0.9262, 0.5279], ["C", "2i", 0.0688, 0.3128, 0.8248], ["C", "2i", 0.109, 0.8696, 0.7654], ["C", "2i", 0.1641, 0.2317, 0.0522], ["C", "2i", 0.1711, 0.6646, 0.5052], ["C", "2i", 0.2168, 0.1811, 0.2772], ["C", "2i", 0.2481, 0.2846, 0.9053], ["C", "2i", 0.2876, 0.2314, 0.1439], ["C", "2i", 0.3501, 0.4237, 0.8754], ["C", "2i", 0.3932, 0.6645, 0.5158], ["C", "2i", 0.4249, 0.1674, 0.8636], ["H", "2i", 0.0003, 0.2245, 0.8423], ["H", "2i", 0.0421, 0.6098, 0.1517], ["H", "2i", 0.0883, 0.6219, 0.5926], ["H", "2i", 0.0967, 0.1894, 0.5489], ["H", "2i", 0.1274, 0.8217, 0.9576], ["H", "2i", 0.1298, 0.8539, 0.3596], ["H", "2i", 0.1319, 0.3421, 0.7314], ["H", "2i", 0.1674, 0.6033, 0.4465], ["H", "2i", 0.2211, 0.9419, 0.5161], ["H", "2i", 0.2374, 0.5003, 0.8986], ["H", "2i", 0.248, 0.9043, 0.7359], ["H", "2i", 0.3085, 0.1817, 0.3364], ["H", "2i", 0.3593, 0.0785, 0.8786], ["H", "2i", 0.4114, 0.4523, 0.7818], ["H", "2i", 0.426, 0.2669, 0.1143], ["H", "2i", 0.458, 0.8517, 0.0847], ["H", "2i", 0.4672, 0.4081, 0.9266], ["H", "2i", 0.4861, 0.2006, 0.7704], ["N", "2i", 0.4258, 0.336, 0.4777]]}}, "measured": ["Measured at 190 K: a = 6.289 Å, b = 9.710 Å, c = 10.801 Å, α = 73.72°, β = 77.52° and γ = 79.84° (Chemical Science, 2022; COD 1567526). The relaxed volume is 7.1% smaller. In the measured cell, the relaxed fractional coordinates put every atom but H within 0.23 Å of its measured place, and every H within 0.37 Å. A measured place of H is often rough, above all where it was found with X-rays, which hardly see H and put it too near the atom that it is bonded to."], "notes_on_the_results": {"notes": ["DFT reaches this structure both by itself and after a learned potential has taken the relaxation's first steps. No distortion of lower symmetry was looked for, except any that an order of spins or orbitals brings, so the crystal may be unstable against one.", "Its volume ends 7% smaller than in the measured structure from which it began. The calculation leaves out thermal and zero-point expansion.", "The strongest bonds, judged by their lengths, form separate C₂₈H₃₆N₂ groups, and the shortest contact between those is H–H at 2.35 Å. Between atoms other than H it is C–C at 3.10 Å.", "No moments survive from a start with parallel spins.", "The band gap is indirect, from the zone-boundary point k = (0, 0, 0.5) to Γ. The least direct gap lies at the zone-boundary point k = (0, 0, 0.5). Here k is in the reciprocal axes of the conventional cell."]}, "run_times": {"relaxation_and_ground_state": ["The learned potential PET-MAD, first guess at the structure, which DFT may not use (66 atoms): 49 s on 4 vCPUs (AMD EPYC).", "r²SCAN+rVV10 single point, 2 runs (66 atoms, 18 k-points, spin-polarised): 11 to 16 s each on 16 vCPUs (AMD EPYC).", "r²SCAN+rVV10 relaxation, 4 runs (66 atoms): from 15 s (24 k-points, 2 steps) to 35 s (18 k-points, 15 steps) on 16 vCPUs (AMD EPYC), summing to 97 s.", "r²SCAN+rVV10 single point with band energies, 2 runs (66 atoms, 24 k-points): 18 s (bands at 53 k-points) and 21 s (bands at 85 k-points) on 16 vCPUs (AMD EPYC).", "Together these used 47 vCPU-minutes."]}}